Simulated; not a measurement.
{"material": "amorphous Ge₃₆Si₃₁Te₃₃", "family": "selector and phase-change alloys", "design": {"base": "Te", "second": "Ge", "second_percent": 36, "third": "Si", "third_percent": 31, "fourth": null, "fourth_percent": 0}, "nominal_atomic_percent": {"Ge": 36.0, "Si": 31.0, "Te": 33.0}, "method": "One cell of this glass, which learned potentials quenched from the melt and DFT then relaxed. One cell's values scatter about the glass's. The melts were cooled under a load, which was chosen to bring six trial glasses near their measured densities. So fast a quench leaves more disorder than a real glass has, and the composition may really crystallise or unmix. The cells were relaxed in r²SCAN+rVV10 at one k-point, without spin, first by VASP and then more tightly by our DFT code, which moved this cell's atoms by up to 0.83 Å. The density, the neighbours, the spectrum and HSE06's levels are our DFT code's, of the cells as it left them. The moduli, the formation energy and any dielectric constant are VASP's, of the cells as VASP had left them. A cell counts as relaxed if no force is over 0.15 eV/Å. A learned potential proposes how the ions follow a strain or a field, and directions in which it slides are pinned. That can leave one cell's modulus a fifth too high. The moduli are Voigt's averages, an upper bound. Neighbours are counted within 0.4 Å of the sum of their covalent radii but not across four-membered rings, and their means are over the atoms. The mean bond length averages each kind of bond's median. The formation energy is from the elements' crystals and molecules, whose runs had their own cutoff and k-meshes, with no correction. The electrons' responses are plain r²SCAN's. The spectrum is our DFT code's, of independent electrons on a 2×2×2 mesh, with the empty bands raised by HSE06's shift. Tauc's line is fitted where α is 100,000 to 400,000 per cm. The index is at 1550 nm, from that spectrum alone. The index leaves out the defects' absorption, below the Tauc gap or under 0.25 eV in r²SCAN. A nearly gapless cell's index can be a fifth from the others'. In plain r²SCAN this cell's gap is 0.38 eV at Γ, but 0.12 eV on the spectrum's mesh, so a gap at Γ overstates its band gap.", "check_against_measurements": {"summary": "Against measurements on chalcogenide films and glasses, this method's mean error, and its root-mean-square error in a change, were: density 3% low and 4% (32 cases, and 1 with no value); Young's modulus 14% low and 20% (32 cases); index 7% high and 11% (18 cases); dielectric constant κ 4% high and 24% (8 cases, and 2 with no value); Tauc gap 22% low and 29% (27 cases). Over amorphous materials of all sorts, they were 1% high and 2% for 50 bond lengths, and 1% high and 13% for 53 coordination numbers. Between like materials the Tauc gap did no better than predicting no change. There were too few cases to judge dielectric constant κ. No formation energy or thermal conductivity was compared. The check didn't have our DFT code's relaxation, spectra and levels, so the errors with those are untested.", "properties": {"density": {"bar": "met", "least_change_taken_as_resolved": "10%"}, "Young's modulus": {"bar": "missed, with an error in a change of 20%, against a bar of 13% and 44% for predicting no change", "least_change_taken_as_resolved": "22%"}, "refractive index": {"bar": "missed, with an error in a change of 11%, against a bar of 3.5% and 22% for predicting no change", "least_change_taken_as_resolved": "13%"}, "mean bond length": {"bar": "missed, with an error in a change of 2.7% among films, against a bar of 2% and 22% for predicting no change", "least_change_taken_as_resolved": "4%"}, "mean coordination number": {"bar": "missed, with an error in a change of 13% (15% among films), against a bar of 10% and 69% for predicting no change", "least_change_taken_as_resolved": "17%"}}, "failed": {"Tauc gap, between like materials": "an error in a change of 29%, against a bar of 9% and 24% for predicting no change"}}, "atoms_in_the_cell": {"Ge": 36, "Si": 31, "Te": 33}, "density_g_per_cm3": 4.655, "youngs_modulus_gpa": null, "mean_coordination": 3.32, "mean_bond_length_angstrom": 2.511, "formation_energy_ev_per_atom": 0.123, "refractive_index": null, "tauc_gap_ev": 0.64, "bulk_modulus_gpa": null, "shear_modulus_gpa": null, "hse06_gap_between_levels_at_gamma_ev": 0.609, "failures": ["It gave no response to a field. As VASP had left it, its gap in r²SCAN is under 0.25 eV on the spectrum's finer mesh, which is too narrow for a finite field, and its response is left out."], "structure_from_the_learned_potential": {"cubic_cell_side_angstrom": 14.019, "positions_angstrom": {"Ge": [[0.872, 7.633, 4.202], [6.386, 3.553, 4.38], [12.646, 4.652, 10.557], [13.975, 4.497, 0.516], [4.385, 11.704, 5.962], [1.866, 10.983, 2.739], [12.11, 3.921, 12.93], [12.615, 8.103, 3.073], [6.753, 12.708, 11.204], [4.385, 13.98, 10.938], [10.402, 4.882, 9.65], [12.625, 11.119, 5.222], [8.911, 12.287, 0.385], [7.302, 5.307, 11.451], [10.715, 5.947, 13.37], [6.081, 13.652, 5.674], [12.158, 7.756, 0.376], [2.654, 3.856, 3.454], [13.507, 12.721, 11.035], [4.815, 4.824, 3.008], [2.645, 3.894, 7.228], [1.284, 1.709, 9.627], [5.668, 6.455, 10.01], [11.251, 13.392, 2.706], [1.507, 0.473, 5.703], [2.174, 12.215, 4.924], [10.122, 5.836, 7.44], [6.638, 13.311, 3.236], [11.171, 1.512, 13.114], [13.1, 2.686, 9.18], [7.892, 5.598, 4.462], [8.218, 1.919, 7.719], [5.93, 9.459, 13.407], [5.205, 2.235, 10.024], [0.495, 4.847, 6.564], [0.158, 11.797, 8.25]], "Si": [[13.329, 1.358, 5.283], [12.049, 9.527, 12.712], [3.026, 2.347, 5.39], [0.012, 6.558, 9.997], [0.933, 5.268, 4.252], [11.736, 7.604, 7.284], [1.469, 13.904, 8.064], [6.711, 5.51, 13.732], [7.171, 8.357, 9.544], [9.342, 2.724, 9.625], [2.992, 3.443, 9.571], [6.152, 5.283, 7.926], [0.74, 10.745, 6.206], [9.477, 6.26, 11.321], [9.78, 9.877, 12.09], [9.386, 8.397, 10.376], [4.955, 11.186, 0.78], [13.063, 2.138, 3.073], [6.038, 2.879, 7.846], [1.341, 8.506, 6.408], [5.294, 1.939, 5.838], [7.461, 2.957, 11.031], [11.375, 8.992, 9.145], [5.595, 3.874, 0.967], [1.85, 3.093, 1.259], [7.88, 6.389, 6.743], [12.887, 3.128, 6.793], [13.989, 6.943, 7.635], [10.94, 4.145, 5.97], [13.149, 8.711, 10.716], [13.319, 4.446, 2.853]], "Te": [[12.806, 11.841, 13.436], [5.711, 10.185, 10.83], [13.221, 10.77, 2.612], [4.149, 5.858, 6.428], [0.583, 6.939, 13.911], [11.246, 1.05, 10.094], [5.52, 10.792, 3.229], [3.621, 12.709, 8.607], [11.135, 5.412, 3.731], [1.049, 10.406, 10.337], [3.743, 2.844, 13.6], [4.786, 7.189, 13.721], [10.705, 1.948, 2.119], [6.322, 13.158, 13.98], [3.838, 8.997, 6.811], [8.443, 1.794, 13.051], [11.025, 8.971, 5.209], [2.342, 5.696, 10.702], [11.475, 13.605, 5.473], [2.747, 8.546, 2.734], [2.551, 11.7, 0.28], [9.366, 2.249, 5.405], [8.463, 9.562, 0.253], [1.445, 0.456, 11.88], [7.14, 2.285, 2.207], [11.527, 11.418, 8.409], [8.774, 5.815, 1.125], [7.455, 8.899, 7.063], [0.701, 0.862, 1.65], [8.988, 12.016, 3.213], [7.783, 13.356, 7.678], [9.393, 12.24, 11.295], [5.973, 7.111, 3.444]]}}, "structure_relaxed_by_dft": {"cubic_cell_side_angstrom": 14.002, "positions_angstrom": {"Ge": [[1.006, 7.655, 4.32], [6.44, 3.457, 4.398], [12.611, 4.676, 10.531], [13.984, 4.554, 0.559], [4.346, 11.752, 6.193], [1.954, 10.952, 2.812], [12.128, 4.01, 12.912], [12.834, 7.964, 2.988], [6.552, 12.574, 11.194], [4.484, 0.041, 10.815], [10.379, 4.885, 9.586], [12.749, 11.02, 5.06], [8.852, 12.429, 0.29], [7.234, 5.304, 11.367], [10.68, 6.001, 13.257], [6.008, 13.626, 5.632], [11.807, 7.933, 0.378], [2.714, 3.84, 3.483], [13.514, 12.851, 11.058], [4.894, 4.706, 2.996], [2.651, 3.884, 7.267], [1.241, 1.687, 9.703], [5.545, 6.495, 9.96], [11.161, 13.333, 2.624], [1.481, 0.424, 5.747], [2.194, 12.16, 5.006], [10.137, 5.815, 7.369], [6.234, 13.498, 3.097], [11.395, 1.536, 12.966], [13.102, 2.741, 9.122], [7.953, 5.5, 4.402], [8.223, 1.88, 7.681], [5.896, 9.38, 13.357], [5.293, 2.274, 9.957], [0.51, 4.837, 6.576], [0.13, 11.722, 8.271]], "Si": [[13.29, 1.281, 5.308], [11.925, 9.557, 12.57], [3.008, 2.314, 5.445], [0.017, 6.548, 10.03], [1.029, 5.293, 4.287], [11.762, 7.611, 7.24], [1.392, 13.869, 8.131], [6.715, 5.436, 13.678], [7.145, 8.303, 9.41], [9.332, 2.712, 9.59], [2.982, 3.402, 9.609], [6.174, 5.345, 7.897], [0.765, 10.656, 6.245], [9.406, 6.241, 11.252], [9.674, 9.906, 11.96], [9.32, 8.367, 10.307], [4.935, 11.135, 0.722], [13.139, 2.104, 3.109], [6.1, 2.945, 7.785], [1.501, 8.455, 6.516], [5.264, 1.916, 5.866], [7.484, 2.94, 11.062], [11.342, 8.948, 9.119], [5.677, 3.761, 0.96], [1.908, 3.107, 1.276], [7.911, 6.388, 6.66], [12.84, 3.121, 6.758], [0.016, 6.941, 7.672], [10.892, 4.089, 5.899], [13.119, 8.709, 10.683], [13.387, 4.418, 2.899]], "Te": [[12.516, 11.944, 13.314], [5.571, 10.054, 10.771], [13.333, 10.684, 2.507], [4.123, 5.873, 6.404], [0.412, 7.136, 0.24], [11.262, 1.064, 10.04], [5.609, 10.72, 3.088], [3.521, 12.621, 8.706], [11.159, 5.316, 3.678], [1.102, 10.291, 10.275], [3.794, 2.73, 13.609], [4.778, 7.116, 13.796], [10.854, 1.901, 2.052], [6.236, 13.168, 13.907], [4.003, 9.051, 6.923], [8.559, 1.791, 13.047], [11.088, 8.965, 5.131], [2.211, 5.494, 10.98], [11.453, 13.44, 5.42], [2.973, 8.582, 2.968], [2.511, 11.696, 0.328], [9.4, 2.09, 5.373], [8.439, 9.613, 0.189], [0.826, 0.913, 12.157], [7.309, 2.264, 2.233], [11.497, 11.429, 8.552], [8.768, 5.83, 1.062], [7.606, 8.914, 6.967], [0.858, 0.822, 1.779], [8.7, 12.337, 3.068], [7.704, 13.305, 7.646], [9.187, 12.248, 11.07], [5.928, 7.033, 3.56]]}}, "structure_as_vasp_had_left_it": {"cubic_cell_side_angstrom": 14.019, "positions_angstrom": {"Ge": [[0.904, 7.659, 4.24], [6.433, 3.487, 4.421], [12.615, 4.671, 10.533], [0.004, 4.501, 0.503], [4.317, 11.769, 6.178], [1.899, 10.974, 2.735], [12.141, 3.954, 12.907], [12.607, 8.056, 3.125], [6.717, 12.741, 11.133], [4.31, 0.008, 10.959], [10.375, 4.894, 9.598], [12.723, 11.107, 5.098], [8.885, 12.431, 0.371], [7.254, 5.3, 11.414], [10.735, 5.971, 13.282], [6.019, 13.637, 5.67], [12.042, 7.795, 0.393], [2.703, 3.858, 3.452], [13.574, 12.75, 11.001], [4.889, 4.75, 3.025], [2.628, 3.908, 7.217], [1.264, 1.701, 9.589], [5.562, 6.507, 10.027], [11.122, 13.35, 2.668], [1.474, 0.432, 5.656], [2.183, 12.181, 4.937], [10.12, 5.835, 7.388], [6.258, 13.504, 3.132], [11.363, 1.494, 12.988], [13.089, 2.72, 9.139], [7.949, 5.539, 4.431], [8.174, 1.905, 7.705], [5.957, 9.446, 13.384], [5.187, 2.255, 10.025], [0.481, 4.863, 6.542], [0.118, 11.771, 8.212]], "Si": [[13.292, 1.308, 5.268], [12.037, 9.494, 12.676], [3.002, 2.325, 5.399], [0.008, 6.55, 10.016], [0.987, 5.293, 4.241], [11.739, 7.639, 7.297], [1.41, 13.905, 8.024], [6.754, 5.487, 13.729], [7.158, 8.338, 9.517], [9.309, 2.731, 9.597], [2.961, 3.455, 9.553], [6.14, 5.326, 7.957], [0.754, 10.685, 6.207], [9.432, 6.245, 11.287], [9.774, 9.873, 12.102], [9.344, 8.393, 10.402], [4.959, 11.187, 0.721], [13.139, 2.092, 3.053], [6.024, 2.919, 7.835], [1.438, 8.465, 6.449], [5.251, 1.921, 5.873], [7.461, 2.932, 11.08], [11.349, 8.963, 9.19], [5.701, 3.829, 0.995], [1.913, 3.087, 1.25], [7.869, 6.368, 6.71], [12.86, 3.122, 6.754], [14.005, 6.959, 7.657], [10.91, 4.109, 5.923], [13.151, 8.695, 10.717], [13.382, 4.409, 2.843]], "Te": [[12.771, 11.846, 13.363], [5.682, 10.175, 10.803], [13.259, 10.729, 2.546], [4.132, 5.89, 6.408], [0.564, 7.005, 0.023], [11.222, 1.055, 10.006], [5.564, 10.746, 3.106], [3.495, 12.664, 8.733], [11.175, 5.329, 3.685], [1.062, 10.362, 10.29], [3.833, 2.852, 13.612], [4.829, 7.18, 13.813], [10.834, 1.904, 2.014], [6.279, 13.215, 13.947], [3.939, 9.052, 6.883], [8.576, 1.749, 13.051], [10.987, 9.096, 5.273], [2.195, 5.508, 10.953], [11.423, 13.531, 5.472], [2.884, 8.586, 2.903], [2.522, 11.622, 0.213], [9.385, 2.13, 5.397], [8.479, 9.635, 0.297], [1.521, 0.535, 11.901], [7.296, 2.285, 2.245], [11.501, 11.443, 8.597], [8.825, 5.851, 1.088], [7.541, 8.897, 7.048], [0.823, 0.812, 1.682], [8.7, 12.304, 3.196], [7.688, 13.334, 7.73], [9.384, 12.226, 11.309], [5.927, 7.083, 3.57]]}}, "electronic_dielectric_constant": null, "notes_on_the_results": {"why_null": "Values of refractive_index that aren't known to be sound are left out. Values of youngs_modulus_gpa, bulk_modulus_gpa and shear_modulus_gpa that aren't known to be sound are left out."}, "run_times": ["melt and quench on a learned NEP in LAMMPS, and an anneal on PET-MAD-S 1.6, 6 runs (100 atoms): 1,114 to 1,478 s each on 4 vCPUs (AMD EPYC).", "r²SCAN+rVV10 relaxation in our DFT code, 6 runs (100 atoms): 52 to 143 s each on 8 vCPUs (AMD EPYC).", "r²SCAN optical spectrum and HSE06 levels in our DFT code, 6 runs (100 atoms): 100 to 180 s each on 16 vCPUs (AMD EPYC, Intel Xeon)."]}